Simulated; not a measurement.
{"formula": "Mg14FeCrO16", "space_group": "Pmmm", "property": "effective masses", "method": {"name": "r²SCAN+U without spin–orbit coupling or phonons, as the bare bands' conductivity masses, averaged over each edge's carriers at 300 K", "program": "The DFT code and BoltzTraP2 26.3.1"}, "notes": ["A carrier's mass is the harmonic mean over directions.", "The distance to the next band is the least at one k-point, among the states within 0.1 eV of the edge.", "The moments are held in their order, which a real crystal may have lost at 300 K. Another order, even of nearly the same energy, can halve or double a heavy mass.", "Values are capped at 50 mₑ. A heavier mass is only rough, and the interpolation's noise can make it far too light.", "The calculated cell is nearly 32 copies of a smaller one. That folds the bands, so the next band can be the same one, brought from another wavevector.", "These masses can depend strongly on the U, and with the same U two codes differed by a quarter in one of our tests. Real carriers in such a crystal may hop as small polarons, which are left out.", "The remaining notes are on the crystal's structure and ground state.", "In our tests on oxides, the gap in r²SCAN with a U missed measured ones by 0.5 eV on average, and was about as often too wide as too narrow.", "r²SCAN+U can choose the wrong magnetic order, or give one to a crystal that really has none."], "caution": "Some of these results are doubtful; see the notes after them.", "structure": {"cell": {"a": 4.196, "b": 8.417, "c": 8.572}, "sites": [["Mg", "1a", 0, 0, 0], ["Mg", "1e", 0, 0.5, 0], ["Mg", "2o", 0.5, 0.2503, 0], ["Mg", "2p", 0.5, 0.2521, 0.5], ["Mg", "2s", 0.5, 0, 0.2469], ["Mg", "2t", 0.5, 0.5, 0.2457], ["Mg", "4u", 0, 0.2511, 0.2476], ["Fe", "1c", 0, 0, 0.5], ["Cr", "1g", 0, 0.5, 0.5], ["O", "1b", 0.5, 0, 0], ["O", "1d", 0.5, 0, 0.5], ["O", "1f", 0.5, 0.5, 0], ["O", "1h", 0.5, 0.5, 0.5], ["O", "2m", 0, 0.2474, 0], ["O", "2n", 0, 0.2562, 0.5], ["O", "2q", 0, 0, 0.2452], ["O", "2r", 0, 0.5, 0.2346], ["O", "4v", 0.5, 0.2495, 0.2515]], "relaxed_in": "r²SCAN+U (U = 2.5 eV on Fe and 1 eV on Cr)", "starting_structure": "a calculated one from the Materials Project"}, "values": {"electron_mass_mₑ": 32, "electron_masses_by_direction_mₑ": {"along b": 15, "along a": 38, "along c": "over 50"}, "electron_density_of_states_mass_mₑ": 15, "effective_density_of_conduction_states_at_300_K_per_cm3": 1.4e+21, "distance_to_the_next_conduction_band_of_its_spin_eV": 0.01, "hole_mass_mₑ": 13, "hole_masses_by_direction_mₑ": {"along a": 5.5, "along c": 29, "along b": "over 50"}, "hole_density_of_states_mass_mₑ": 11, "effective_density_of_valence_states_at_300_K_per_cm3": 9.2e+20, "distance_to_the_next_valence_band_of_its_spin_eV": 1.57}, "ground_state": {"method": "r²SCAN+U", "program": "dft", "energy_above_hull_meV_per_atom": 58, "magnetic_order": "antiferromagnetic"}, "notes_on_the_results": {"notes": ["Electrons: 15.2 mₑ along b, 37.6 along a and 820 along c, with a harmonic mean of 32.1. Their density-of-states mass, with all bands and valleys, is 14.5 mₑ. At the edge's own wavevector, the next band of its spin lies 0.07 eV higher. Among the states within 0.1 eV of the edge, that vertical distance falls to about 0.01 eV.", "Holes: 5.50 mₑ along a, 28.6 along c and 110 along b, with a harmonic mean of 13.3. Their density-of-states mass, with all bands and valleys, is 11.0 mₑ. At the edge's own wavevector, the next band of its spin lies 1.63 eV lower. Among the states within 0.1 eV of the edge, that vertical distance falls to about 1.57 eV.", "The gap of these bands, 1.29 eV, is well under HSE06's, 2.63, but HSE06 can overstate the gaps of such compounds, so either may be the nearer.", "The remaining notes are on the crystal's structure and ground state.", "The lowest calculated mixture of competing phases rests on the fitted energy of Fe, with which that metal's compounds are usually off by 0.1 eV for each of its atoms, and seldom by over 0.3. Alloys and other metal-rich compounds of Fe are left out in r²SCAN+U, and one of them might lower the mixture."], "on_the_method": {"known_error": "We have no test on magnets or on bands as narrow as its electrons' and holes', whose masses depend strongly on the functional and the U, and whose real carriers often hop as small polarons."}}, "run_times": {"this_property": ["r²SCAN+U single point with band energies, 6 runs (64 atoms, 90 k-points, spin-polarised): from 34 s (bands at 4 k-points) to 9.5 min (bands at 320 k-points) on 16 vCPUs, summing to 21 min.", "BoltzTraP2, band interpolation and Boltzmann transport (64 atoms, 10 bands, 117 irreducible k-points): 3 s on 4 vCPUs (AMD EPYC).", "Together these used 5.5 vCPU-hours."]}}